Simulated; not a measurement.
{"film": "borophosphosilicate glass with three B and two P to 14 Si", "gas": "HBr", "bond": "P–O", "reaction": "P–O + HBr → P–Br + H–O", "method": "Plane-wave PAW DFT in VASP 6.6.1, at Γ, in fixed periodic cells with one molecule and no spin. The learned potential PET-MAD, with D3(BJ), proposed paths from each bond's roomiest sides, chose the bonds that DFT repeats, and chose the optimiser's steps. r²SCAN+rVV10 converged every minimum and saddle on its own forces at 400 eV, and relaxed down both sides of each saddle. Vibrations, and the energies that an outcome or a doubt quotes, are also at those settings. The other energies are single points at those structures, at 600 eV and with harder PAW datasets for most non-metals, in r²SCAN+rVV10, r²SCAN, rev-vdW-DF2 and PBE0-D3(BJ), of which the last three may prefer other structures. The top and the products were also tried as a triplet and with opposed spins, in r²SCAN+rVV10.", "cells": "The film is modelled by 5 periodic cells, with no surface, which were chosen from 12 for a low energy and a wide gap. Each was built from chosen groups, with no dangling bond, by Wooten, Winer and Weaire's bond switching on our own rough springs, at a chosen 2.18 g/cm³, so its chemistry is assumed, and a deposited film has more defects. The learned potential PET-MAD-S 1.6 then relaxed each, with or without a brief anneal, and kept whichever of 40 or more local disturbances lowered it, and r²SCAN+rVV10 relaxed it to zero stress. This record uses 3 of them, with their atoms relaxed again in VASP.", "atoms_in_a_cell": {"Si": 28, "B": 6, "P": 4, "O": 75}, "check_against_measurements": "These reactions missed our check against the literature, which is thin, and covers only H₂O and H₂ at Si–O, Ge–O, Si–Si and Si–N. With zero-point energies, r²SCAN+rVV10's lowest energies of reaction were 0.5 to 1.6 eV under four measured enthalpies, in silica, a sodium silicate and amorphous silicon, with one sign right. That mean error of 1.1 eV, or 530% of their size, misses both our first mark of 35% and the looser 0.3 eV that replaced it. Looking afterwards, we found each measured value between our lowest and typical ones, so these quickly made cells' most strained bonds are probably weaker than those that such measurements see. Only two of three measured orders were right, as H₂ came out harder to free from silicon than from its nitride. Two barriers met their mark of 25% on average, which says little: H₂'s release from silicon was 36% too high, and SiO₂'s typical barrier for H₂O matched a value that a model only extrapolates from the growth of cracks.", "known_errors": "In 14 such reactions of small molecules, all four functionals put the top too low against CCSD(T), by 0.16 to 0.23 eV on average (12 to 18%). So their agreement doesn't bound the error, and a rate may be 10³ to 10⁴ times too high at 25 °C, though tunnelling would raise the true one. Their energies of reaction were 0.03 to 0.05 eV off (4 to 8%). At 26 bonds in films, none of them a sulphide or selenide, our second DFT code agreed in r²SCAN+rVV10 to about 0.01 eV (1 to 2%). So did a 2×2×2 mesh, but for In₂O₃ and silicon's Si–Si, where it was 0.05 to 0.08 eV higher (3 to 13%). The search can miss the molecule's lowest pose near a bond, which leaves a barrier too low. The rest is by the learned potential. In a cell twice as wide, tops moved by 0.05 eV on average (3%) and products by 0.08 eV (13%), mostly down. The choice of random bonds leaves a typical value unsure by about 0.2 eV (11% of a top, and 27% of an energy of reaction), and a lowest value depends on these cells' few most strained bonds. In eight cases of silicon's compounds with no metal, a search with twice the effort moved no lowest or median top or energy of reaction by over 0.07 eV (7% of their mean size).", "definitions": "The molecule H–Y splits across one of the film's bonds M–X, to give M–Y and X–H. Here M is P, X is O, and Y is the molecule's Br. Paths on which the molecule first adds to M's P=O, whose O then passes H to X, were searched too. Energies over the free gas include the strain of making room in a cell of fixed volume, which a surface would spare, and which can outweigh the bonds' own energies in a dense film or for a large molecule. The molecule reacts alone, inside the film. A second molecule, a surface, a charge or a radical can lower the barrier greatly. Other reactions, as where H goes to an atom that isn't bonded to M, weren't searched, and may be easier or end lower. These products too may lie lower once they have moved further apart. The top is the path's highest saddle, and the barrier counts from the lowest minimum found before it, which is usually the intact molecule near the bond or bound to M. Its way through the film to that minimum isn't included, and may be the slower step. The potential also proposed other forms of the molecule and of the products near the path's two ends, and the ways between those and the path weren't followed. The energy of reaction is that of the products' lowest form found. Where the film relaxed lower once the gas was taken away, energies count from that. Rates are for one bond, by harmonic transition-state theory, with no tunnelling or back reaction. Only the molecule, M, X and X's own H vibrate, none more softly than 60 cm⁻¹. A prefactor goes with the barrier as given, and so holds the zero-point term. The rate at 1 bar is the rate once there times the chance that a molecule is there, in equilibrium with an ideal gas, and free energies have each gas at 1 bar. The film needn't last at these temperatures.", "search": "The cells have 36 such bonds. The potential searched 24 at random, and 12 more whose tops or products were their cell's lowest in a quicker look at the rest. At the random ones it found a saddle at 21 and the molecule splitting at another bond first at 3. Those counts aren't DFT's. At each bond with a barrier the potential then tried eight more poses of the intact molecule, and any in which the film had moved far or settled was passed over. DFT relaxed the lowest if it looked likely to add at least 0.08 eV and a tenth to the barrier, beyond any lasting change of the film at the path's start. The potential also tried these bonds' products with Y and P's terminal O exchanged, and DFT relaxed any clearly lower form. Where like gases had a path by way of P=O at a bond, their saddles were tried there too, and the run times include those gases' searches. A bond's products may be those of another path there, with Y on another side of P.", "summary_eV": {"the lowest top over the free gas": {"r²SCAN+rVV10": 0.63, "r²SCAN": 0.96, "rev-vdW-DF2": 0.63, "PBE0-D3(BJ)": 0.56, "note": "With the gas taken from the path's start, the film relaxes to a form 0.14 eV over its first, so energies over the bare film may be too high by as much, and the barrier off by as much. The path's stretches weren't all joined by saddles' own descents, so it may have a further hump."}, "the barrier at the bond with the lowest top": {"r²SCAN+rVV10": 1.0, "r²SCAN": 1.0, "rev-vdW-DF2": 0.76, "PBE0-D3(BJ)": 0.93, "note": "It counts from a minimum at which the reaction has already begun. With the gas taken from the path's start, the film relaxes to a form 0.14 eV over its first, so energies over the bare film may be too high by as much, and the barrier off by as much. The path's stretches weren't all joined by saddles' own descents, so it may have a further hump."}, "the lowest energy of reaction": {"r²SCAN+rVV10": -0.06, "r²SCAN": 0.23, "rev-vdW-DF2": 0.0, "PBE0-D3(BJ)": -0.11}, "a typical top over the free gas": {"r²SCAN+rVV10": 1.87, "r²SCAN": 2.22, "rev-vdW-DF2": 1.78, "PBE0-D3(BJ)": 1.94, "note": "It's over 3 bonds."}, "a typical barrier": {"r²SCAN+rVV10": 2.09, "r²SCAN": 2.11, "rev-vdW-DF2": 1.9, "PBE0-D3(BJ)": 2.15, "note": "It's over 3 bonds."}, "a typical energy of reaction": {"r²SCAN+rVV10": 0.29, "r²SCAN": 0.62, "rev-vdW-DF2": 0.3, "PBE0-D3(BJ)": 0.3, "note": "It's over 3 bonds. A doubt at one of them: The film itself may have settled lower in the products, which DFT couldn't measure."}}, "methods_agree_on": {"the sign of the lowest energy of reaction": false, "the sign of a typical energy of reaction": true, "the order of the bonds' tops": true, "the order of their energies of reaction": true}, "bonds": [{"cell": 1, "atoms_M_and_X": [35, 89], "chosen_for": "being typical", "outcome": "The path has 2 saddles. The products' lowest form is 0.22 eV under the path's own end.", "over_the_free_gas_and_the_bare_film_eV": {"before the top": {"r²SCAN+rVV10": 0.18, "r²SCAN": 0.52, "rev-vdW-DF2": 0.25, "PBE0-D3(BJ)": 0.2}, "top": {"r²SCAN+rVV10": 1.84, "r²SCAN": 2.19, "rev-vdW-DF2": 1.69, "PBE0-D3(BJ)": 1.89}, "products": {"r²SCAN+rVV10": -0.05, "r²SCAN": 0.28, "rev-vdW-DF2": 0.08, "PBE0-D3(BJ)": -0.07}}, "barrier_eV": {"r²SCAN+rVV10": 1.66, "r²SCAN": 1.67, "rev-vdW-DF2": 1.44, "PBE0-D3(BJ)": 1.69}, "r²SCAN+rVV10": {"zero-point_energies_to_add_eV": {"before the top": 0.04, "top": 0.08, "products": 0.14}, "top's_imaginary_wavenumber_with_the_rest_of_the_film_held_per_cm": 251, "each_step's_start,_saddle_and_end_over_the_path's_start,_at_the_search's_settings,_eV": [[0.0, 1.08, 0.87], [0.87, 1.72, 0.05]], "bare_film": {"M's_neighbours_Å": "O 1.46, O 1.56, O 1.57, O 1.58", "X's_neighbours_Å": "P 1.56, Si 1.63", "angles_at_X_from_M_degrees": [151], "distances_Å": {"M–X": 1.56}, "Bader_charges": {"M": 3.76, "X": -1.6}, "gap_at_Γ_eV": {"r²SCAN+rVV10": 5.78, "PBE0-D3(BJ)": 7.81}}, "before the top": {"distances_Å": {"M–X": 1.55, "M–Y": 3.71, "Y–H": 1.51, "X–H": 3.84}, "Bader_charges": {"M": 3.79, "X": -1.59, "Y": -0.37, "H": 0.36}, "Y's_neighbours_Å": "H 1.51", "gap_at_Γ_eV": {"r²SCAN+rVV10": 4.46, "PBE0-D3(BJ)": 6.19}}, "top": {"distances_Å": {"M–X": 2.21, "M–Y": 2.21, "Y–H": 3.67, "X–H": 1.46}, "Bader_charges": {"M": 3.3, "X": -1.49, "Y": -0.34, "H": 0.67}, "other_bonds_changed": {"made": {"O–H(H)": 1}}, "gap_at_Γ_eV": {"r²SCAN+rVV10": 5.18, "PBE0-D3(BJ)": 7.05}}, "products": {"distances_Å": {"M–X": 3.7, "M–Y": 2.16, "Y–H": 4.72, "X–H": 0.98}, "Bader_charges": {"M": 3.36, "X": -1.49, "Y": -0.38, "H": 0.68}, "Y's_neighbours_Å": "P 2.16", "gap_at_Γ_eV": {"r²SCAN+rVV10": 5.66, "PBE0-D3(BJ)": 7.69}}, "atoms_about_M_at_the_top_Å": "P(M) 0.00 0.00 0.00; O 1.18 -0.90 -0.46; O 0.36 1.47 0.34; O -1.52 0.08 -0.35; H(H) 1.27 -0.51 -1.43; O(X) 0.39 0.42 -2.13; Br(Y) -0.07 -1.06 1.94; Si 1.54 2.06 1.32; Si -2.85 0.46 0.61; O -0.62 -2.70 -1.57; Si 0.09 -0.11 -3.60; O -0.80 -1.50 -3.62; O -0.77 0.97 -4.47; O 1.45 -0.39 -4.48", "rates": {"25 °C": {"log10_prefactor_per_s": 11.6, "log10_rate_once_there_per_s": -16.4, "log10_rate_at_1_bar_per_s": -27.6, "its_range_over_the_methods": [-33.6, -25.2], "free_energy_of_reaction_eV": 0.54}, "400 °C": {"log10_prefactor_per_s": 12.1, "log10_rate_once_there_per_s": -0.4, "log10_rate_at_1_bar_per_s": -9.6, "its_range_over_the_methods": [-12.3, -8.5], "free_energy_of_reaction_eV": 1.12}, "900 °C": {"log10_prefactor_per_s": 12.2, "log10_rate_once_there_per_s": 5.1, "log10_rate_at_1_bar_per_s": -3.4, "its_range_over_the_methods": [-4.9, -2.7], "free_energy_of_reaction_eV": 1.86}}}, "doubts": ["Some of these results are doubtful; see the notes after them."], "notes_on_the_results": {"doubts": ["The film itself may have settled lower in the products, which DFT couldn't measure."]}}, {"cell": 1, "atoms_M_and_X": [36, 51], "chosen_for": "a low top", "no_result": "r²SCAN+rVV10 gave no result here. The search hadn't ended after 240 DFT calculations."}, {"cell": 1, "atoms_M_and_X": [36, 80], "chosen_for": "being typical", "outcome": "The path has 3 saddles. The products' lowest form is 0.33 eV under the path's own end.", "over_the_free_gas_and_the_bare_film_eV": {"before the top": {"r²SCAN+rVV10": -0.42, "r²SCAN": -0.1, "rev-vdW-DF2": -0.31, "PBE0-D3(BJ)": -0.41}, "products": {"r²SCAN+rVV10": 0.17, "r²SCAN": 0.52, "rev-vdW-DF2": 0.22, "PBE0-D3(BJ)": 0.16}}, "r²SCAN+rVV10": {"zero-point_energies_to_add_eV": {"before the top": 0.03, "top": 0.04, "products": 0.17}, "top's_imaginary_wavenumber_with_the_rest_of_the_film_held_per_cm": 1515, "each_step's_start,_saddle_and_end_over_the_path's_start,_at_the_search's_settings,_eV": [[0.0, 0.26, 0.18], [0.18, 2.44, 0.42], [0.42, 2.14, 0.94]], "bare_film": {"M's_neighbours_Å": "O 1.45, O 1.57, O 1.57, O 1.58", "X's_neighbours_Å": "B 1.38, P 1.58", "angles_at_X_from_M_degrees": [140], "distances_Å": {"M–X": 1.58}, "Bader_charges": {"M": 3.77, "X": -1.59}, "gap_at_Γ_eV": {"r²SCAN+rVV10": 5.78, "PBE0-D3(BJ)": 7.81}}, "before the top": {"distances_Å": {"M–X": 1.55, "M–Y": 3.65, "Y–H": 1.55, "X–H": 3.24}, "Bader_charges": {"M": 3.8, "X": -1.58, "Y": -0.45, "H": 0.39}, "Y's_neighbours_Å": "H 1.55", "gap_at_Γ_eV": {"r²SCAN+rVV10": 4.56, "PBE0-D3(BJ)": 6.25}}, "top": {"distances_Å": {"M–X": 1.6, "M–Y": 3.48, "Y–H": 2.96, "X–H": 1.24}, "Bader_charges": {"M": 3.77, "X": -1.46, "Y": -0.61, "H": 0.61}, "other_bonds_changed": {"made": {"B–Br(Y)": 1}}, "gap_at_Γ_eV": {"r²SCAN+rVV10": 4.89, "PBE0-D3(BJ)": 6.62}}, "products": {"distances_Å": {"M–X": 3.05, "M–Y": 2.13, "Y–H": 4.15, "X–H": 0.97}, "Bader_charges": {"M": 3.34, "X": -1.46, "Y": -0.3, "H": 0.63}, "Y's_neighbours_Å": "P 2.13", "other_bonds_changed": {"made": {"B–O": 1}}, "gap_at_Γ_eV": {"r²SCAN+rVV10": 5.21, "PBE0-D3(BJ)": 7.27}}, "atoms_about_M_at_the_top_Å": "P(M) 0.00 0.00 0.00; O -0.52 -0.84 -1.13; O 0.04 -0.63 1.39; O 1.37 0.63 -0.29; O(X) -1.08 1.16 -0.20; H(H) -1.26 0.33 -1.10; B -2.59 1.59 0.21; Br(Y) -3.34 -0.19 0.94; O -3.14 1.81 -1.08; O -2.65 2.62 1.15; O -0.38 4.05 0.03", "rates": {"25 °C": {"log10_prefactor_per_s": 12.1, "its_range_over_the_methods": [-35.1, -29.1], "free_energy_of_reaction_eV": 0.8}, "400 °C": {"log10_prefactor_per_s": 12.4, "its_range_over_the_methods": [-12.8, -10.1], "free_energy_of_reaction_eV": 1.4}, "900 °C": {"log10_prefactor_per_s": 12.5, "its_range_over_the_methods": [-5.0, -3.5], "free_energy_of_reaction_eV": 2.17}}}}, {"cell": 1, "atoms_M_and_X": [38, 84], "chosen_for": "being typical", "outcome": "The path has one saddle. With the rest of the film held, the reacting atoms have no unstable vibration at the top, so their softest stands in for it, and any rate is rougher.", "over_the_free_gas_and_the_bare_film_eV": {"before the top": {"r²SCAN+rVV10": -0.42, "r²SCAN": -0.09, "rev-vdW-DF2": -0.31, "PBE0-D3(BJ)": -0.41}, "top": {"r²SCAN+rVV10": 1.79, "r²SCAN": 2.13, "rev-vdW-DF2": 1.68, "PBE0-D3(BJ)": 1.9}, "products": {"r²SCAN+rVV10": 0.74, "r²SCAN": 1.08, "rev-vdW-DF2": 0.62, "PBE0-D3(BJ)": 0.8}}, "barrier_eV": {"r²SCAN+rVV10": 2.21, "r²SCAN": 2.23, "rev-vdW-DF2": 1.99, "PBE0-D3(BJ)": 2.3}, "r²SCAN+rVV10": {"zero-point_energies_to_add_eV": {"before the top": 0.03, "top": 0.07, "products": 0.14}, "bare_film": {"M's_neighbours_Å": "O 1.46, O 1.55, O 1.57, O 1.57", "X's_neighbours_Å": "P 1.57, Si 1.66", "angles_at_X_from_M_degrees": [123], "distances_Å": {"M–X": 1.57}, "Bader_charges": {"M": 3.77, "X": -1.59}, "gap_at_Γ_eV": {"r²SCAN+rVV10": 5.78, "PBE0-D3(BJ)": 7.81}}, "before the top": {"distances_Å": {"M–X": 1.56, "M–Y": 4.04, "Y–H": 1.56, "X–H": 3.78}, "Bader_charges": {"M": 3.78, "X": -1.6, "Y": -0.46, "H": 0.4}, "Y's_neighbours_Å": "H 1.56", "gap_at_Γ_eV": {"r²SCAN+rVV10": 4.54, "PBE0-D3(BJ)": 6.22}}, "top": {"distances_Å": {"M–X": 1.85, "M–Y": 2.84, "Y–H": 1.89, "X–H": 1.04}, "Bader_charges": {"M": 3.47, "X": -1.47, "Y": -0.52, "H": 0.63}, "gap_at_Γ_eV": {"r²SCAN+rVV10": 3.62, "PBE0-D3(BJ)": 5.28}}, "products": {"distances_Å": {"M–X": 2.74, "M–Y": 2.18, "Y–H": 2.95, "X–H": 0.97}, "Bader_charges": {"M": 3.32, "X": -1.48, "Y": -0.34, "H": 0.67}, "Y's_neighbours_Å": "P 2.18", "gap_at_Γ_eV": {"r²SCAN+rVV10": 5.38, "PBE0-D3(BJ)": 7.2}}, "rates": {"25 °C": {"log10_prefactor_per_s": 11.6, "log10_rate_once_there_per_s": -25.8, "log10_rate_at_1_bar_per_s": -26.6, "its_range_over_the_methods": [-32.4, -24.6], "free_energy_of_reaction_eV": 1.32}, "400 °C": {"log10_prefactor_per_s": 12.1, "log10_rate_once_there_per_s": -4.5, "log10_rate_at_1_bar_per_s": -9.0, "its_range_over_the_methods": [-11.6, -8.2], "free_energy_of_reaction_eV": 1.89}, "900 °C": {"log10_prefactor_per_s": 12.3, "log10_rate_once_there_per_s": 2.7, "log10_rate_at_1_bar_per_s": -2.9, "its_range_over_the_methods": [-4.4, -2.5], "free_energy_of_reaction_eV": 2.62}}}}, {"cell": 2, "atoms_M_and_X": [35, 72], "chosen_for": "low products", "outcome": "The path has 2 saddles.", "over_the_free_gas_and_the_bare_film_eV": {"before the top": {"r²SCAN+rVV10": -0.54, "r²SCAN": -0.23, "rev-vdW-DF2": -0.44, "PBE0-D3(BJ)": -0.53}, "top": {"r²SCAN+rVV10": 1.39, "r²SCAN": 1.71, "rev-vdW-DF2": 1.31, "PBE0-D3(BJ)": 1.41}, "products": {"r²SCAN+rVV10": -0.06, "r²SCAN": 0.23, "rev-vdW-DF2": 0.0, "PBE0-D3(BJ)": -0.11}}, "barrier_eV": {"r²SCAN+rVV10": 1.93, "r²SCAN": 1.94, "rev-vdW-DF2": 1.75, "PBE0-D3(BJ)": 1.94}, "r²SCAN+rVV10": {"zero-point_energies_to_add_eV": {"before the top": 0.05, "top": 0.1, "products": 0.15}, "top's_imaginary_wavenumber_with_the_rest_of_the_film_held_per_cm": 179, "each_step's_start,_saddle_and_end_over_the_path's_start,_at_the_search's_settings,_eV": [[0.0, 1.47, 1.36], [0.84, 1.96, 0.54]], "bare_film": {"M's_neighbours_Å": "O 1.45, O 1.57, O 1.57, O 1.58", "X's_neighbours_Å": "P 1.58, Si 1.65", "angles_at_X_from_M_degrees": [137], "distances_Å": {"M–X": 1.58}, "Bader_charges": {"M": 3.76, "X": -1.59}, "gap_at_Γ_eV": {"r²SCAN+rVV10": 5.71, "PBE0-D3(BJ)": 7.73}}, "before the top": {"distances_Å": {"M–X": 1.56, "M–Y": 3.65, "Y–H": 1.49, "X–H": 3.94}, "Bader_charges": {"M": 3.78, "X": -1.59, "Y": -0.32, "H": 0.3}, "Y's_neighbours_Å": "H 1.49", "gap_at_Γ_eV": {"r²SCAN+rVV10": 5.07, "PBE0-D3(BJ)": 6.8}}, "top": {"distances_Å": {"M–X": 2.25, "M–Y": 2.23, "Y–H": 3.76, "X–H": 1.65}, "Bader_charges": {"M": 3.37, "X": -1.5, "Y": -0.38, "H": 0.68}, "other_bonds_changed": {"made": {"O–H(H)": 1}}, "gap_at_Γ_eV": {"r²SCAN+rVV10": 5.17, "PBE0-D3(BJ)": 7.14}}, "products": {"distances_Å": {"M–X": 3.13, "M–Y": 2.18, "Y–H": 4.56, "X–H": 0.98}, "Bader_charges": {"M": 3.34, "X": -1.48, "Y": -0.36, "H": 0.67}, "Y's_neighbours_Å": "P 2.18", "gap_at_Γ_eV": {"r²SCAN+rVV10": 5.7, "PBE0-D3(BJ)": 7.64}}, "atoms_about_M_at_the_top_Å": "P(M) 0.00 0.00 0.00; O 0.45 -1.15 -0.89; O -1.40 0.22 0.62; O 0.78 1.29 -0.32; H(H) -1.90 0.59 -0.18; Br(Y) 0.93 -0.80 1.87; O(X) -1.33 0.56 -1.73; Si 2.36 1.72 -0.08; Si -2.42 -0.24 -2.55; O -3.57 -0.86 -1.55; O -1.82 -1.52 -3.38; O -4.16 0.94 0.34; Si -4.57 -0.49 -0.37; O -3.28 0.63 -3.66", "rates": {"25 °C": {"log10_prefactor_per_s": 11.3, "log10_rate_once_there_per_s": -21.4, "log10_rate_at_1_bar_per_s": -21.4, "its_range_over_the_methods": [-25.6, -19.1], "free_energy_of_reaction_eV": 0.53}, "400 °C": {"log10_prefactor_per_s": 11.8, "log10_rate_once_there_per_s": -2.6, "log10_rate_at_1_bar_per_s": -6.2, "its_range_over_the_methods": [-8.6, -5.7], "free_energy_of_reaction_eV": 1.1}, "900 °C": {"log10_prefactor_per_s": 12.0, "log10_rate_once_there_per_s": 3.7, "log10_rate_at_1_bar_per_s": -1.3, "its_range_over_the_methods": [-2.7, -1.0], "free_energy_of_reaction_eV": 1.83}}}, "doubts": ["Some of these results are doubtful; see the notes after them."], "notes_on_the_results": {"doubts": ["The path's stretches weren't all joined by saddles' own descents, so it may have a further hump."]}}, {"cell": 3, "atoms_M_and_X": [36, 49], "chosen_for": "a low top", "outcome": "The path has 3 saddles. The lowest minimum before its top is no longer the intact molecule. With the rest of the film held, the reacting atoms have no unstable vibration at the top, so their softest stands in for it, and any rate is rougher.", "over_the_free_gas_and_the_bare_film_eV": {"before the top": {"r²SCAN+rVV10": -0.38, "r²SCAN": -0.04, "rev-vdW-DF2": -0.13, "PBE0-D3(BJ)": -0.37}, "top": {"r²SCAN+rVV10": 0.63, "r²SCAN": 0.96, "rev-vdW-DF2": 0.63, "PBE0-D3(BJ)": 0.56}, "products": {"r²SCAN+rVV10": 0.52, "r²SCAN": 0.85, "rev-vdW-DF2": 0.61, "PBE0-D3(BJ)": 0.45}}, "barrier_eV": {"r²SCAN+rVV10": 1.0, "r²SCAN": 1.0, "rev-vdW-DF2": 0.76, "PBE0-D3(BJ)": 0.93}, "r²SCAN+rVV10": {"zero-point_energies_to_add_eV": {"before the top": 0.05, "top": 0.13, "products": 0.15}, "each_step's_start,_saddle_and_end_over_the_path's_start,_at_the_search's_settings,_eV": [[0.0, 0.01, -0.46], [-0.46, 0.41, 0.37], [0.5, 0.53, 0.44]], "bare_film": {"M's_neighbours_Å": "O 1.46, O 1.56, O 1.57, O 1.58", "X's_neighbours_Å": "B 1.43, P 1.56", "angles_at_X_from_M_degrees": [110], "distances_Å": {"M–X": 1.56}, "Bader_charges": {"M": 3.74, "X": -1.58}, "gap_at_Γ_eV": {"r²SCAN+rVV10": 5.61, "PBE0-D3(BJ)": 7.63}}, "before the top": {"distances_Å": {"M–X": 1.5, "M–Y": 3.84, "Y–H": 1.72, "X–H": 1.11}, "Bader_charges": {"M": 3.81, "X": -1.45, "Y": -0.61, "H": 0.57}, "Y's_neighbours_Å": "H 1.72", "other_bonds_changed": {"made": {"B–O": 1}, "parted": {"B–O(X)": 1}}, "gap_at_Γ_eV": {"r²SCAN+rVV10": 4.56, "PBE0-D3(BJ)": 6.24}}, "top": {"distances_Å": {"M–X": 2.16, "M–Y": 2.19, "Y–H": 3.28, "X–H": 0.97}, "Bader_charges": {"M": 3.24, "X": -1.38, "Y": -0.28, "H": 0.63}, "other_bonds_changed": {"made": {"B–O": 1}}, "gap_at_Γ_eV": {"r²SCAN+rVV10": 4.7, "PBE0-D3(BJ)": 6.66}}, "products": {"distances_Å": {"M–X": 2.79, "M–Y": 2.15, "Y–H": 3.3, "X–H": 0.96}, "Bader_charges": {"M": 3.32, "X": -1.43, "Y": -0.3, "H": 0.61}, "Y's_neighbours_Å": "P 2.15", "other_bonds_changed": {"made": {"B–O": 1}}, "gap_at_Γ_eV": {"r²SCAN+rVV10": 4.84, "PBE0-D3(BJ)": 6.89}}, "rates": {"25 °C": {"log10_prefactor_per_s": 10.7, "log10_rate_once_there_per_s": -6.3, "log10_rate_at_1_bar_per_s": -8.1, "its_range_over_the_methods": [-13.8, -7.1], "free_energy_of_reaction_eV": 1.12}, "400 °C": {"log10_prefactor_per_s": 11.6, "log10_rate_once_there_per_s": 4.1, "log10_rate_at_1_bar_per_s": -1.0, "its_range_over_the_methods": [-3.5, -0.5], "free_energy_of_reaction_eV": 1.7}, "900 °C": {"log10_prefactor_per_s": 12.0, "log10_rate_once_there_per_s": 7.6, "log10_rate_at_1_bar_per_s": 1.6, "its_range_over_the_methods": [0.2, 1.9], "free_energy_of_reaction_eV": 2.43}}}, "doubts": ["Some of these results are doubtful; see the notes after them."], "notes_on_the_results": {"doubts": ["With the gas taken from the path's start, the film relaxes to a form 0.14 eV over its first, so energies over the bare film may be too high by as much, and the barrier off by as much.", "The path's stretches weren't all joined by saddles' own descents, so it may have a further hump."]}}, {"cell": 3, "atoms_M_and_X": [37, 64], "chosen_for": "a low top", "outcome": "The path has 2 saddles.", "over_the_free_gas_and_the_bare_film_eV": {"before the top": {"r²SCAN+rVV10": -0.39, "r²SCAN": -0.05, "rev-vdW-DF2": -0.27, "PBE0-D3(BJ)": -0.37}, "top": {"r²SCAN+rVV10": 1.05, "r²SCAN": 1.38, "rev-vdW-DF2": 1.0, "PBE0-D3(BJ)": 1.04}, "products": {"r²SCAN+rVV10": -0.02, "r²SCAN": 0.3, "rev-vdW-DF2": -0.02, "PBE0-D3(BJ)": -0.04}}, "barrier_eV": {"r²SCAN+rVV10": 1.43, "r²SCAN": 1.43, "rev-vdW-DF2": 1.27, "PBE0-D3(BJ)": 1.41}, "r²SCAN+rVV10": {"zero-point_energies_to_add_eV": {"before the top": 0.06, "top": 0.08, "products": 0.14}, "top's_imaginary_wavenumber_with_the_rest_of_the_film_held_per_cm": 162, "each_step's_start,_saddle_and_end_over_the_path's_start,_at_the_search's_settings,_eV": [[0.59, 0.92, 0.85], [0.85, 1.44, 0.38]], "bare_film": {"M's_neighbours_Å": "O 1.45, O 1.56, O 1.57, O 1.58", "X's_neighbours_Å": "P 1.56, Si 1.62", "angles_at_X_from_M_degrees": [147], "distances_Å": {"M–X": 1.56}, "Bader_charges": {"M": 3.77, "X": -1.61}, "gap_at_Γ_eV": {"r²SCAN+rVV10": 5.61, "PBE0-D3(BJ)": 7.63}}, "before the top": {"distances_Å": {"M–X": 1.56, "M–Y": 3.54, "Y–H": 1.45, "X–H": 4.07}, "Bader_charges": {"M": 3.78, "X": -1.6, "Y": -0.21, "H": 0.21}, "Y's_neighbours_Å": "H 1.45", "gap_at_Γ_eV": {"r²SCAN+rVV10": 5.47, "PBE0-D3(BJ)": 7.2}}, "top": {"distances_Å": {"M–X": 2.23, "M–Y": 2.21, "Y–H": 3.83, "X–H": 1.49}, "Bader_charges": {"M": 3.37, "X": -1.52, "Y": -0.37, "H": 0.69}, "other_bonds_changed": {"made": {"O–H(H)": 1}}, "gap_at_Γ_eV": {"r²SCAN+rVV10": 5.5, "PBE0-D3(BJ)": 7.54}}, "products": {"distances_Å": {"M–X": 3.19, "M–Y": 2.16, "Y–H": 4.48, "X–H": 0.98}, "Bader_charges": {"M": 3.34, "X": -1.52, "Y": -0.35, "H": 0.7}, "Y's_neighbours_Å": "P 2.16", "gap_at_Γ_eV": {"r²SCAN+rVV10": 5.52, "PBE0-D3(BJ)": 7.55}}, "atoms_about_M_at_the_top_Å": "P(M) 0.00 0.00 0.00; O 0.20 -0.67 1.36; O -1.16 -0.62 -0.80; O 1.22 0.59 -0.72; H(H) 1.64 -0.31 -1.04; Br(Y) -1.01 1.82 0.73; O(X) 1.14 -1.70 -0.87; Si 0.90 -3.26 -0.91; O -0.68 -3.71 -1.03; O 1.41 -3.97 0.48; O 1.66 -4.05 -2.10", "rates": {"25 °C": {"log10_prefactor_per_s": 11.6, "log10_rate_once_there_per_s": -12.6, "log10_rate_at_1_bar_per_s": -14.2, "its_range_over_the_methods": [-19.8, -13.4], "free_energy_of_reaction_eV": 0.56}, "400 °C": {"log10_prefactor_per_s": 11.9, "log10_rate_once_there_per_s": 1.2, "log10_rate_at_1_bar_per_s": -3.5, "its_range_over_the_methods": [-6.0, -3.2], "free_energy_of_reaction_eV": 1.14}, "900 °C": {"log10_prefactor_per_s": 12.0, "log10_rate_once_there_per_s": 5.8, "log10_rate_at_1_bar_per_s": 0.2, "its_range_over_the_methods": [-1.2, 0.4], "free_energy_of_reaction_eV": 1.88}}}, "doubts": ["Some of these results are doubtful; see the notes after them."], "notes_on_the_results": {"doubts": ["The path's stretches weren't all joined by saddles' own descents, so it may have a further hump."]}}], "run_times": ["r²SCAN+rVV10 relaxation of the film alone, in VASP, 3 runs (113 atoms): 338 to 734 s each on 16 vCPUs (AMD EPYC, Intel Xeon).", "a search for the reaction's paths with the learned potential PET-MAD and D3(BJ), 15 runs (115 to 116 atoms): 8,203 to 13,326 s each on 8 vCPUs (AMD EPYC).", "a search from other gases' saddles with the learned potential PET-MAD and D3(BJ), 3 runs (115 atoms): 4,600 to 7,401 s each on 8 vCPUs (AMD EPYC, Intel Xeon).", "a search for the ways between a path's saddles with the learned potential PET-MAD and D3(BJ), 3 runs (115 atoms): 393 to 1,125 s each on 8 vCPUs (AMD EPYC, Intel Xeon).", "r²SCAN+rVV10 search for the saddle and its two sides, in VASP, with the learned potential PET-MAD choosing the steps, 7 runs (115 atoms): 2,141 to 13,920 s each on 16 vCPUs (AMD EPYC, Intel Xeon).", "r²SCAN+rVV10 relaxation of the products, in VASP, with the learned potential PET-MAD choosing the steps, 9 runs (115 atoms): 179 to 636 s each on 16 vCPUs (AMD EPYC, Intel Xeon).", "a search for the products' other forms with the learned potential PET-MAD and D3(BJ), 7 runs (115 atoms): 234 to 358 s each on 4 vCPUs (AMD EPYC).", "r²SCAN+rVV10 relaxation of the film once the gas is taken out, in VASP, with the learned potential PET-MAD choosing the steps, 8 runs (113 atoms): 236 to 2,865 s each on 16 vCPUs (AMD EPYC, Intel Xeon).", "a search for the molecule's other poses with the learned potential PET-MAD and D3(BJ), 6 runs (115 atoms): 61 to 137 s each on 4 vCPUs (AMD EPYC).", "single points in r²SCAN+rVV10, then rev-vdW-DF2, then r²SCAN, then PBE0-D3(BJ), in VASP, 22 runs (2 to 115 atoms): 338 to 3,291 s each on 16 vCPUs (AMD EPYC, Intel Xeon).", "r²SCAN+rVV10 vibrations of the reacting atoms, by finite differences, in VASP, 24 runs (113 to 115 atoms): 725 to 1,915 s each on 16 vCPUs (AMD EPYC, Intel Xeon).", "r²SCAN+rVV10 single points with no spin, opposed spins and as a triplet, in VASP, 12 runs (115 atoms): 537 to 2,951 s each on 16 vCPUs (AMD EPYC, Intel Xeon).", "r²SCAN+rVV10 relaxation and vibrations of the free gas, in VASP (2 atoms): 370 s on 16 vCPUs (AMD EPYC)."]}